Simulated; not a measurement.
{"formula": "HfZrC2", "space_group": "R-3m", "property": "electric field gradients and quadrupole couplings", "method": {"name": "r²SCAN", "program": "dft", "known_error": "In our tests on 74 crystals, 83 quadrupole couplings of various elements lay typically 10% from the measured ones, and within 25% four times in five, though small ones can be far off."}, "notes": ["The gradients are for atoms at rest. Vzz is the tensor's principal value of largest size. A coupling is the size of eQVzz/h, for the isotope's tabulated quadrupole moment Q (Stone, IAEA, INDC(NDS)-0833, 2021).", "Spin–orbit coupling is left out, which can move the gradients at and beside Hf. In our tests it moved some heavy elements' by next to nothing, and Bi's in Bi₂Se₃ by over half."], "caution": "Some of these results are doubtful; see the notes after them.", "values": {"sites": {"Hf": {"Vzz_1e21_V_per_m2": 0.3, "asymmetry": 0.0, "Vzz_axis": "along c", "isotope": "177Hf", "quadrupole_coupling_size_MHz": 24.3, "highest_NQR_line_MHz": 5.2}, "Zr": {"Vzz_1e21_V_per_m2": -0.13, "asymmetry": 0.0, "isotope": "91Zr", "quadrupole_coupling_size_MHz": 0.54, "highest_NQR_line_MHz": 0.162}, "C": {"Vzz_1e21_V_per_m2": 0.0}}}, "structure": {"cell": {"a": 3.306, "c": 16.198}, "sites": [["Hf", "3a", 0, 0, 0], ["Zr", "3b", 0, 0, 0.5], ["C", "6c", 0, 0, 0.2513]], "relaxed_in": "r²SCAN", "starting_structure": "a calculated one from the Alexandria database"}, "ground_state": {"method": "r²SCAN", "program": "dft", "energy_above_hull_meV_per_atom": 2, "magnetic_order": "none"}, "notes_on_the_results": {"notes": ["At C, Vzz is under 0.005 in size, and is counted as zero.", "At Zr, a coarser mesh of k-points may change the gradient by up to a quarter, or by 0.04 × 10²¹ V/m² where it is small."]}, "run_times": {"this_property": ["r²SCAN single point with electric field gradients (4 atoms, 19,652 k-points): 17 s on 16 vCPUs (AMD EPYC).", "r²SCAN single point with electric field gradients (4 atoms, 8,000 k-points): 23 s on 4 vCPUs (AMD EPYC).", "Together these used 6.1 vCPU-minutes."]}}